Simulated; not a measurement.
{"formula": "Bi5Ge2O12", "space_group": "C2/m", "property": "magnetic moments under pressure", "method": {"name": "r²SCAN, from cells of slightly less and more volume with the shape and atoms relaxed, at 0 K", "program": "dft", "known_error": "In our tests of r²SCAN on three strongly magnetic metals, the net moment's fall with pressure was within 12% of the measured one in two of them, but three times too small in YFe₂, and in 29 crystals whose d ln m/d ln V was 1 or more, another meta-GGA found no magnetic order in half, and typically differed by a factor of two in the rest."}, "notes": ["The values leave out spin–orbit coupling.", "The remaining notes are on the crystal's structure and ground state.", "Without a U, r²SCAN can turn an insulating oxide or halide with moments into a metal.", "r²SCAN can give a metal moments that are too large, or that the real one lacks, and can choose the wrong order."], "caution": "Some of these results are doubtful; see the notes after them.", "values": {"log_moment_slope_with_log_volume": null, "hydrostatic_bulk_modulus_GPa": 106}, "structure": {"cell": {"a": 12.451, "b": 5.974, "c": 7.322, "beta": 103.92}, "sites": [["Bi", "2a", 0, 0, 0], ["Bi", "4i", 0.3197, 0, 0.1422], ["Bi", "4i", 0.3047, 0, 0.6561], ["Ge", "4h", 0, 0.2381, 0.5], ["O", "4i", -0.0049, 0, 0.3249], ["O", "4i", 0.5003, 0, 0.6759], ["O", "8j", 0.1392, 0.246, 0.0543], ["O", "8j", 0.1526, 0.2619, 0.5552]], "relaxed_in": "r²SCAN", "starting_structure": "a calculated one from the Alexandria database"}, "ground_state": {"method": "r²SCAN", "program": "dft", "energy_above_hull_meV_per_atom": 87, "magnetic_order": "ferromagnetic", "kind_of_order_is_decided_in_this_method": false}, "notes_on_the_results": {"notes": ["With 2% less and more volume (steps of 0.02 in ln V), and the shape and atoms relaxed, in the same magnetic order, the pressure changes by +2.24 and −2.02 GPa, which is a bulk modulus of 106 GPa. Each 1% of volume changes a by 0.16%, b by 0.18% and c by 0.58%, and the angles too.", "The moments are lost when squeezed, so no slope is given. From the squeezed cell to the stretched one, the integral of the spin density's size is 0.000, 0.055 and 0.057 μB per atom.", "Its elastic constants didn't settle whether the structure is mechanically stable, and these results are for it with its symmetry kept.", "The remaining notes are on the crystal's structure and ground state.", "The magnetic order is undecided, since the lowest states are too close to rank with confidence."]}, "run_times": {"this_property": ["r²SCAN relaxation in a fixed cell, 11 runs (19 atoms, 384 k-points, spin-polarised): from 64 s (3 steps) to 4.0 min (6 steps) on 16 vCPUs, summing to 26 min."]}}